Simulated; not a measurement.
{"title": "Selective deposition: binding and first reactions of aniline on amorphous TiO₂ with 4.1 OH per nm²", "notation": "A star marks what is bound to the surface.", "series": [{"series": "Selective deposition: aniline on each surface", "what_changes": "the surface"}, {"series": "Selective deposition: each inhibitor on amorphous TiO₂ with 4.1 OH per nm²", "what_changes": "the inhibitor"}], "method": {"slab": "The slab is a free film of fixed area, which a learned potential quenched from the melt and r²SCAN+rVV10 relaxed. Its lower part is held, and its back is bare. r²SCAN+rVV10 chose the places of three split water molecules on top, and found none of the potential's annealed forms lower. For this record DFT relaxed all but the 47 held atoms of the slab's 117 (Ti₃₆H₆O₇₅), in a periodic cell of 13.00 by 13.00 Å at 120° (1.46 nm²) that is 32.5 Å high.", "dft": "Plane-wave PAW DFT, with a cutoff of 540 eV (around which the plane waves fade out), the Γ point alone, Gaussian smearing of 0.01 eV and a dipole correction. Each gas is one molecule in a box, at the same cutoff. Structures were converged on r²SCAN+rVV10's own forces, to 0.03 eV/Å unless a doubt says otherwise, by our optimiser, in which a learned potential only chooses the next point. Each energy is then a single point with a search for lower electronic states, magnetic ones included. The values in HSE06-D3(BJ), optB88-vdW, rev-vdW-DF2 and ωB97M-V are such single points on r²SCAN+rVV10's structures, and not those methods' own minima or saddles.", "search_for_poses": "Poses of the whole molecule were proposed by the learned potential PET-MAD-S 1.6.0 and another learned potential, from 240 starts and by brief heating. DFT relaxed 6 of the lowest. The bound state is the lowest that stayed whole, of those and of the reactions' own starts, and a lower one may exist.", "search_for_reactions": "The sorts of reaction were chosen by rule, from the molecule's groups and the face's sites. Each was searched with the potential PET-MAD (PET-MAD-S 1.6, learned from r²SCAN without spin), with D3(BJ) added, from many docked starts at a few sites of each kind and from the lowest poses, by climbing from half-made bonds and by driving them. A second search with a learned potential proposed further paths. DFT followed the likeliest paths of the likeliest sorts, going by their tops and by how firmly their products are held. A product is its own path's, and a lower one may lie at another site. A saddle has a negative curvature in DFT, and was followed down on both sides. No barrier was searched for between the gas, the bound state and a path's own start. A lower path, or another reaction altogether, may exist.", "warnings": "The optimiser's points go through the program's interface for dynamics, which can warn of a trajectory's energy whenever the search jumps to an unrelated structure. A real change of electronic state at a given structure shows against its single point, and is then listed as a doubt.", "states": "All of these are r²SCAN+rVV10's, unless a key names another method. An atom's number is its place in the cell, and a bonded neighbour is any atom within about 1.3 times the sum of the covalent radii, which at a saddle can be a mere contact. Energies count from the surface before the step, with any arriving gas far away. An imaginary wavenumber is from DFT's curvature along a direction that the optimiser's model gave, so its size is a lower limit. A slab's gap and edges are those of the whole thin slab at its k-points, surface states and underside included, so they aren't the material's own. Where a molecule has no bound empty level, its LUMO is a state of its box. The dipole is the whole cell's, and is positive where its positive end is on top. Lists of vibrations hold the other atoms still, and so can give a smaller imaginary one. Positions are those of the molecule and the atoms that hold it, with the vacuum along +z."}, "known_errors": ["This method's transition states missed our check against measurements: r²SCAN+rVV10 put 18 of 19, mostly of small molecules on silicon and metals, lower against the gas than experiments do, and was off by 0.38 eV on average (76% of their mean size, or 3.7 decades in a rate at 250 °C), and rev-vdW-DF2 by 0.30 eV (59%). A second check judged r²SCAN+rVV10's mean errors by pass marks that we fixed beforehand. Its measurements are mostly of small molecules, and its desorptions mostly of weakly bound ones, near 200 K. The 55 free-energy barriers to desorption from metals were 22% off, mostly too high, which passes, but is no better than guessing one value for all (rev-vdW-DF2 was 30% off, mostly too low, and misses). Without Au and Ag r²SCAN+rVV10's error is 32%, which would miss. The 31 on bare oxides and graphite were 18% off, which passes (rev-vdW-DF2 was 29% off, and misses). The 20 prefactors of desorption were 1.5 decades off, mostly too high, which only just passes, but is no better than guessing one value for all. The 16 free-energy barriers to a first reaction on metals were 26% off, mostly too low, which misses (rev-vdW-DF2 was 26% off, mostly too low, and misses). The 14 free-energy barriers to a layer's decomposition on metals were 51% off, mostly too high, which misses, and is no better than guessing one value for all (rev-vdW-DF2 was 50% off, and misses). The worst was four times too high, in a perfect layer that left its fragments no free site, and 3 more layers gave no value. The 10 chances that a precursor reacts at a collision were 4.2 decades off, too high in 8, which misses, and is no better than guessing one value for all (rev-vdW-DF2 was 4.0 decades off, too high in 8, and misses). About half of those references are our estimates from the dose that saturates a face, whereas the calculation is for its best site. The 12 chances that H₂ or CH₄ reacts at a collision with a metal were 1.6 decades off, too high in 12, which passes (rev-vdW-DF2 was 1.0 decades off, too high in 10, and passes). The 43 full layers' densities were 27% off, which misses. On metals the outcome was right for 42 of 43 molecules that react on heating, and 18 of 27 that leave whole, which misses. Another 5 of its slowest cases hadn't ended. No rate was checked for a precursor of Mo, Ru or Hf, on a native oxide, or for any precursor on a layer.", "In r²SCAN+rVV10, 39 bound states moved by 0.02 eV on average (1% of the binding), and by 0.2 eV at most. The tops of 34 fastest reactions moved by 0.11 eV (11% of the barrier): four were lower by 0.1 to 0.5 eV, and three were higher, the worst by 0.8 and 1.2 eV. Once a slower reaction's top fell by 0.5 eV, which made it the fastest. Both searches share their potentials and their rules for sites, so they can miss the same path.", "Outside the rates, energies are electronic ones, extrapolated to no smearing, with no zero-point, thermal or entropy terms and no spin–orbit coupling. They hold for this slab and coverage, and the slab's size wasn't varied for this case.", "The face is one ideal slab, without steps, defects or impurities other than any that its description names, and it carries one such molecule in each cell.", "These are calculated steps on ideal slabs, and no forecast of whether or where a film grows, even where the methods agree. A rule that we built on such steps called 22 of 50 published cases of selective deposition rightly (44%), where always saying “no selectivity” gets 25."], "binding": {"value": {"quantity": "adsorption energy, which is negative where it binds. With its sign turned it's the barrier to desorption, if none lies in the way of adsorption", "eV": {"r²SCAN+rVV10": -1.3, "HSE06-D3(BJ)": -1.45, "optB88-vdW": -1.36, "rev-vdW-DF2": -1.12, "ωB97M-V": -1.37}, "agreement": "The slab's 5 methods with dispersion agree on the sign, and span 0.33 eV, or 25% of r²SCAN+rVV10's value."}, "relaxed_poses_above_the_lowest_in_r²SCAN+rVV10_eV": "0.00, 0.00, 0.00, 0.22, 0.29, 0.37. These are the relaxations' own energies, before any search for a lower magnetic state.", "held_by": "1 bond between its N and the face's Ti", "shortest_distances_Å": {"its N to the face's Ti": 2.33}, "states": {"the surface alone": {"bonded_neighbours_Å": {"Ti100": "O11 1.80, O115 1.81, O89 1.87, O71 1.91, O50 2.20"}, "bader_charges_e": {"Ti100": 2.33}, "gap_eV": {"r²SCAN+rVV10": 3.22, "HSE06-D3(BJ)": 4.4}, "band_edges_from_the_vacuum_eV": {"r²SCAN+rVV10": {"highest_filled": -7.81, "lowest_empty": -4.6}, "HSE06-D3(BJ)": {"highest_filled": -8.55, "lowest_empty": -4.15}}, "dipole_e_Å": 0.3}, "the free molecule": {"bonded_neighbours_Å": {"N118": "H125 1.01, H126 1.01, C119 1.39", "H126": "N118 1.01"}, "bader_charges_e": {"N118": -1.15, "H126": 0.39}, "homo_lumo_gap_eV": {"r²SCAN+rVV10": 4.29, "HSE06-D3(BJ)": 5.05}}, "the bound molecule": {"bonded_neighbours_Å": {"Ti100": "O115 1.82, O11 1.86, O89 1.90, O71 1.91, O50 2.23, N118 2.33", "N118": "H126 1.02, H125 1.02, C119 1.43, Ti100 2.33", "H126": "N118 1.02"}, "bader_charges_e": {"Ti100": 2.35, "N118": -1.15, "H126": 0.41, "sum over the atoms from the gas": 0.12}, "gap_eV": {"r²SCAN+rVV10": 2.03, "HSE06-D3(BJ)": 2.92}, "dipole_e_Å": 0.57}}, "vibrations": {"method": "r²SCAN+rVV10, harmonic, with imaginary wavenumbers written as negative", "moving_atoms": "C6H7N", "zero_point_energy_less_the_reactants_eV": 0.08, "wavenumbers_per_cm": [3537, 3453, 3189, 3178, 3173, 3163, 3158, 1647, 1638, 1634, 1525, 1501, 1382, 1366, 1256, 1199, 1182, 1162, 1092, 1051, 1026, 1009, 1000, 980, 901, 838, 824, 764, 708, 634, 578, 554, 526, 419, 371, 312, 161, 100, 91, 85, 72, 36]}, "positions_Å": "O11 -1.18 9.05 13.88; O50 0.52 6.88 13.89; O71 -1.76 6.92 15.58; O89 1.33 9.01 15.27; Ti100 -0.42 8.26 15.38; O115 -0.94 9.38 16.71; N118 0.63 7.00 17.03; C119 0.58 5.58 17.16; C120 -0.58 4.96 17.63; C121 -0.61 3.58 17.75; C122 0.49 2.81 17.38; C123 1.63 3.43 16.90; C124 1.68 4.82 16.80; H125 1.59 7.33 17.01; H126 0.17 7.45 17.82; H127 -1.44 5.56 17.90; H128 -1.51 3.10 18.12; H129 0.45 1.73 17.46; H130 2.50 2.84 16.61; H131 2.58 5.31 16.44"}, "reactions": [{"sort": "condensation of its N–H with the face's O–H group", "equation": "OH* + aniline → NHPh* + H₂O", "reacting_bonds": {"where_the_path's_search_began": "in place of an OH bonded to one Ti", "bonds_to_form": ["H126–O115", "Ti100–N118"], "bonds_to_break": ["N118–H126"], "bonds_free_to_break_or_stay": ["Ti100–O115"]}, "outcome": "One saddle was found on the path.", "values": [{"quantity": "barrier, from the bound molecule to the highest saddle", "eV": {"r²SCAN+rVV10": 1.1, "HSE06-D3(BJ)": 1.08, "optB88-vdW": 1.11, "rev-vdW-DF2": 1.05, "ωB97M-V": 1.28}, "agreement": "The slab's 5 methods with dispersion span 0.23 eV, or 21% of r²SCAN+rVV10's value."}, {"quantity": "energy of the highest saddle, from the reactants apart", "eV": {"r²SCAN+rVV10": -0.2, "HSE06-D3(BJ)": -0.37, "optB88-vdW": -0.25, "rev-vdW-DF2": -0.07, "ωB97M-V": -0.09}, "agreement": "The slab's 5 methods with dispersion agree on the sign, and span 0.30 eV, or 150% of r²SCAN+rVV10's value."}, {"quantity": "reaction energy with all the products on the surface, from the reactants apart", "eV": {"r²SCAN+rVV10": -0.8, "HSE06-D3(BJ)": -0.98, "optB88-vdW": -0.86, "rev-vdW-DF2": -0.63, "ωB97M-V": -0.79}, "agreement": "The slab's 5 methods with dispersion agree on the sign, and span 0.35 eV, or 44% of r²SCAN+rVV10's value."}, {"quantity": "reaction energy with the by-product in the gas, from the reactants apart", "eV": {"r²SCAN+rVV10": 0.05, "HSE06-D3(BJ)": -0.19, "optB88-vdW": -0.09, "rev-vdW-DF2": 0.08, "ωB97M-V": 0.05}, "agreement": "The slab's 5 methods with dispersion disagree on the sign, and span 0.27 eV, about a value near zero."}, {"quantity": "desorption energy of the by-product, which includes the surface's relaxation afterwards, with no barrier searched for", "eV": {"r²SCAN+rVV10": 0.86, "HSE06-D3(BJ)": 0.79, "optB88-vdW": 0.77, "rev-vdW-DF2": 0.71, "ωB97M-V": 0.84}, "agreement": "The slab's 5 methods with dispersion agree on the sign, and span 0.15 eV, or 17% of r²SCAN+rVV10's value."}], "states": [{"state": "the path's start", "is": "a minimum", "energy_eV": -1.07, "lengths_Å": {"H126–O115": 2.62, "Ti100–N118": 2.23, "N118–H126": 1.02, "Ti100–O115": 1.84}, "bonded_neighbours_Å": {"Ti100": "O115 1.84, O71 1.90, O89 1.90, O11 2.00, O50 2.05, N118 2.23", "O115": "H116 0.96, Ti100 1.84", "N118": "H126 1.02, H125 1.02, C119 1.43, Ti100 2.23", "H126": "N118 1.02"}, "bader_charges_e": {"Ti100": 2.37, "O115": -1.13, "N118": -1.16, "H126": 0.41, "sum over the atoms from the gas": 0.15}, "gap_eV": {"r²SCAN+rVV10": 2.43, "HSE06-D3(BJ)": 3.34}, "dipole_e_Å": 0.69}, {"state": "the saddle", "is": "a saddle", "energy_eV": -0.2, "lengths_Å": {"H126–O115": 1.2, "Ti100–N118": 2.13, "N118–H126": 1.33, "Ti100–O115": 2.11}, "angles_deg": {"N118–H126–O115": 146, "Ti100–O115–H126": 74, "H126–N118–Ti100": 71, "O115–Ti100–N118": 69}, "imaginary_wavenumber_per_cm": 1159, "bonded_neighbours_Å": {"Ti100": "O11 1.85, O89 1.88, O71 1.89, O50 2.11, O115 2.11, H126 2.11, N118 2.13", "O115": "H116 0.96, H126 1.20, Ti100 2.11", "N118": "H125 1.02, H126 1.33, C119 1.40, Ti100 2.13", "H126": "O115 1.20, N118 1.33, Ti100 2.11"}, "bader_charges_e": {"Ti100": 2.35, "O115": -1.2, "N118": -1.28, "H126": 0.57}, "gap_eV": {"r²SCAN+rVV10": 1.38, "HSE06-D3(BJ)": 2.27}, "dipole_e_Å": 0.32}, {"state": "the path's end", "is": "a minimum", "energy_eV": -0.8, "lengths_Å": {"H126–O115": 0.96, "Ti100–N118": 1.94, "N118–H126": 3.49, "Ti100–O115": 2.23}, "bonded_neighbours_Å": {"Ti100": "O11 1.85, O89 1.88, O71 1.92, O115 2.23, O50 2.23, N118 1.94", "O115": "H126 0.96, H116 0.96, Ti100 2.23", "N118": "H125 1.02, C119 1.39, Ti100 1.94", "H126": "O115 0.96"}, "bader_charges_e": {"Ti100": 2.31, "O115": -1.18, "N118": -1.25, "H126": 0.62}, "gap_eV": {"r²SCAN+rVV10": 1.35, "HSE06-D3(BJ)": 2.19}, "dipole_e_Å": 0.66}, {"state": "the surface after the step", "is": "a minimum", "lengths_Å": {"Ti100–N118": 1.93}, "bonded_neighbours_Å": {"Ti100": "O11 1.81, O89 1.87, O71 1.89, O50 2.25, N118 1.93", "N118": "H125 1.02, C119 1.39, Ti100 1.93"}, "bader_charges_e": {"Ti100": 2.27, "N118": -1.26}, "gap_eV": {"r²SCAN+rVV10": 1.26, "HSE06-D3(BJ)": 2.09}, "band_edges_from_the_vacuum_eV": {"r²SCAN+rVV10": {"highest_filled": -5.87, "lowest_empty": -4.6}, "HSE06-D3(BJ)": {"highest_filled": -6.26, "lowest_empty": -4.17}}, "dipole_e_Å": 0.32}, {"state": "the leaving gas", "is": "a molecule of H₂O", "lengths_Å": {"H126–O115": 0.96}, "bonded_neighbours_Å": {"O115": "H126 0.96, H116 0.96", "H126": "O115 0.96"}, "bader_charges_e": {"O115": -1.13, "H126": 0.57}, "homo_lumo_gap_eV": {"r²SCAN+rVV10": 7.22, "HSE06-D3(BJ)": 7.97}}], "vibrations_at_its_top": {"method": "r²SCAN+rVV10, harmonic, with imaginary wavenumbers written as negative", "moving_atoms": "C6H8NOTi", "zero_point_energy_less_the_reactants_eV": -0.06, "wavenumbers_per_cm": [3812, 3479, 3179, 3165, 3162, 3142, 3133, 1690, 1629, 1609, 1555, 1518, 1490, 1378, 1366, 1277, 1227, 1198, 1175, 1098, 1045, 1016, 1000, 980, 911, 867, 840, 789, 752, 725, 663, 649, 623, 592, 546, 535, 454, 418, 409, 365, 343, 277, 243, 190, 171, 96, 86, 67, 62, 35, -1166]}, "positions_Å": {"the saddle": "O11 -1.16 9.07 13.92; O50 0.53 6.86 13.89; O71 -1.74 6.91 15.54; O89 1.33 9.02 15.27; Ti100 -0.34 8.16 15.30; O115 0.22 7.53 17.24; H116 1.16 7.63 17.45; N118 -1.01 9.55 16.77; C119 -2.35 9.85 17.02; C120 -2.89 11.10 16.68; C121 -4.19 11.43 17.03; C122 -4.99 10.51 17.70; C123 -4.48 9.24 17.99; C124 -3.18 8.91 17.65; H125 -0.46 10.39 16.65; H126 -0.36 8.57 17.38; H127 -2.26 11.83 16.16; H128 -4.57 12.42 16.79; H129 -5.97 10.79 18.06; H130 -5.10 8.51 18.50; H131 -2.77 7.94 17.89", "the surface after the step": "O11 -1.24 9.05 13.80; O50 0.51 6.92 13.86; O71 -1.68 6.96 15.60; O89 1.31 8.89 15.51; Ti100 -0.47 8.36 15.29; N118 -1.03 9.73 16.53; C119 -2.24 10.38 16.76; C120 -2.28 11.79 16.81; C121 -3.47 12.45 17.08; C122 -4.63 11.72 17.35; C123 -4.59 10.33 17.29; C124 -3.42 9.66 16.98; H125 -0.25 10.35 16.74; H127 -1.37 12.35 16.63; H128 -3.48 13.53 17.11; H129 -5.54 12.24 17.63; H130 -5.48 9.75 17.52; H131 -3.39 8.58 16.97"}}, {"sort": "scission of its N–H bond", "equation": "aniline → aniline*, which only swaps a proton with the face", "reacting_bonds": {"where_the_path's_search_began": "with the molecule's H brought to an OH bonded to one Ti, and its N to a Ti atom bonded to five O", "bonds_to_form": ["H126–O115", "N118–Ti28"], "bonds_to_break": ["N118–H126"]}, "outcome": "One saddle was found on the path.", "doubts": ["Some of these results are doubtful; see the notes after them."], "values": [{"quantity": "barrier, from the bound molecule to the highest saddle", "eV": {"r²SCAN+rVV10": 1.17, "HSE06-D3(BJ)": 1.3, "optB88-vdW": 1.22, "rev-vdW-DF2": 1.12, "ωB97M-V": 1.32}, "agreement": "The slab's 5 methods with dispersion span 0.20 eV, or 17% of r²SCAN+rVV10's value."}, {"quantity": "energy of the highest saddle, from the reactants apart", "eV": {"r²SCAN+rVV10": -0.13, "HSE06-D3(BJ)": -0.15, "optB88-vdW": -0.14, "rev-vdW-DF2": 0.0, "ωB97M-V": -0.05}, "agreement": "The slab's 5 methods with dispersion span 0.15 eV, or 115% of r²SCAN+rVV10's value."}, {"quantity": "reaction energy with all the products on the surface, from the reactants apart", "eV": {"r²SCAN+rVV10": -1.22, "HSE06-D3(BJ)": -1.25, "optB88-vdW": -1.2, "rev-vdW-DF2": -1.06, "ωB97M-V": -1.24}, "agreement": "The slab's 5 methods with dispersion agree on the sign, and span 0.19 eV, or 16% of r²SCAN+rVV10's value."}], "states": [{"state": "the saddle", "is": "a saddle", "energy_eV": -0.13, "lengths_Å": {"H126–O115": 0.96, "N118–Ti28": 1.95, "N118–H126": 3.68}, "angles_deg": {"N118–H126–O115": 54, "H126–N118–Ti28": 85}, "imaginary_wavenumber_per_cm": 210, "bonded_neighbours_Å": {"Ti28": "O89 1.81, O38 1.84, O112 2.06, O102 2.07, O14 2.40, N118 1.95", "O115": "H126 0.96, H116 0.97, Ti100 2.15", "N118": "H125 1.01, C119 1.38, Ti28 1.95", "H126": "O115 0.96"}, "bader_charges_e": {"Ti28": 2.31, "O115": -1.2, "N118": -1.25, "H126": 0.62, "sum over the atoms from the gas": 0.16}, "gap_eV": {"r²SCAN+rVV10": 1.36, "HSE06-D3(BJ)": 2.18}, "dipole_e_Å": 0.73, "other_bonds_since_the_reactants": "O14–Ti28 parted"}, {"state": "the path's end", "is": "a minimum", "energy_eV": -1.22, "lengths_Å": {"H126–O115": 0.96, "N118–Ti28": 2.27, "N118–H126": 3.55}, "bonded_neighbours_Å": {"Ti28": "O89 1.79, O38 1.83, O14 1.97, O102 2.07, O112 2.13, N118 2.27", "O115": "H126 0.96, Ti100 1.86", "N118": "H125 1.01, H116 1.03, C119 1.42, Ti28 2.27", "H126": "O115 0.96"}, "bader_charges_e": {"Ti28": 2.33, "O115": -1.18, "N118": -1.19, "H126": 0.59, "sum over the atoms from the gas": 0.24}, "gap_eV": {"r²SCAN+rVV10": 1.86, "HSE06-D3(BJ)": 2.75}, "dipole_e_Å": 0.71, "other_bonds_since_the_reactants": "H116–N118 formed, and O115–H116 parted"}], "notes_on_the_results": {"doubts": ["Its product is the whole molecule again, so its energy is no scission's, and its rate is only that of the swap.", "By the path's end, H116–N118 formed, and O115–H116 parted too. The energies include that.", "At the saddle none of the step's own bonds is clearly forming or breaking: each is either well beyond a bond's length or little changed by the unstable mode, in which H116 moves most. So it's either a very loose saddle or that of another motion on the way, such as a group's turning. Values that rest on it are this path's, and a better path may lie lower."]}}], "rates": {"about": "Rates are by transition-state theory, from each named method's energies on r²SCAN+rVV10's structures, with a value for each temperature. The spread is the range of the methods' logarithms. rev-vdW-DF2 and optB88-vdW are close kin, so their agreement shows little. Gases are ideal, with their translation, rigid rotation, symmetry number and spin. Calculated vibrations are r²SCAN+rVV10's harmonic ones, of the whole molecule and of the surface's light atoms that it engages. A small imaginary one counts as real, and any under 50 cm⁻¹ is raised to that. Estimated vibrations come from a rule of ours, which turns a gas's rigid motions into soft vibrations and is fitted to calculated ones, so their prefactors are only typical ones. On 919 calculated states, most of them outside that fit, it misses the free energy's thermal part by 12% on average (about 13-fold in a rate at 280 °C), and by far more with bulky ligands, so it's shifted to match a like calculated state where there is one. Every site is taken to cover 0.2 nm², to match the calculated one, to ignore its neighbours and to trap each molecule that strikes it while it's empty. Desorption follows from that by detailed balance. “At once” marks a constant over kT/h, about 10¹³ s⁻¹, where this theory fails and no spread is given. A reaction's rate is how fast an unreacted site is converted for good, if that were its only reaction. A product can fall back until its by-product leaves, or until a further step uses it up, which is assumed to take a second. Only the time that a site spends unreacted is counted, so a rate can exceed that step's. The rate includes the wait for a molecule, so it can't exceed the collisions, and methods that all reach that limit may still differ on the barrier. Tunnelling, other conformers and a weakly bound molecule's free gliding are left out, so the spread isn't the whole error. These are single steps on an ideal face, and not rates of growth.", "celsius": [150, 250, 350, 450], "gas_pressure_Pa": 10, "log10_collisions_with_a_site_per_second": [4.4, 4.4, 4.3, 4.3], "the_whole_molecule": {"vibrations": "calculated", "entropy_of_adsorption_J_per_mol_K_at_250_C_and_1_bar": -187, "desorption": {"log10_prefactor_per_second_at_250_C": 17.9, "arrhenius_activation_energy_eV_at_250_C": {"r²SCAN+rVV10": 1.17, "rev-vdW-DF2": 0.99, "optB88-vdW": 1.23, "HSE06-D3(BJ)": 1.32, "ωB97M-V": 1.24}, "log10_rate_constant_per_second": {"r²SCAN+rVV10": [3.9, 6.6, 8.4, 9.7], "rev-vdW-DF2": [6.1, 8.4, 9.9, 11.0], "optB88-vdW": [3.3, 6.1, 8.0, 9.3], "HSE06-D3(BJ)": [2.2, 5.2, 7.2, 8.7], "ωB97M-V": [3.1, 5.9, 7.8, 9.2], "spread": [3.9, 3.2, 2.7, 2.3]}}, "log10_share_of_sites_taken_if_it_did_not_react": {"r²SCAN+rVV10": [-0.1, -2.2, -4.1, -5.4], "rev-vdW-DF2": [-1.7, -4.0, -5.6, -6.7], "optB88-vdW": [0.0, -1.7, -3.6, -5.0], "HSE06-D3(BJ)": [0.0, -0.9, -2.9, -4.4], "ωB97M-V": [0.0, -1.6, -3.5, -4.9], "spread": [1.7, 3.1, 2.7, 2.3]}}, "reactions": [{"equation": "OH* + aniline → NHPh* + H₂O", "vibrations": "calculated", "over_its_transition_state_from_the_bound_molecule": {"log10_prefactor_per_second_at_250_C": 12.6, "arrhenius_activation_energy_eV_at_250_C": {"r²SCAN+rVV10": 0.97, "rev-vdW-DF2": 0.92, "optB88-vdW": 0.98, "HSE06-D3(BJ)": 0.95, "ωB97M-V": 1.15}, "log10_rate_constant_per_second": {"r²SCAN+rVV10": [1.0, 3.2, 4.7, 5.8], "rev-vdW-DF2": [1.6, 5.2, 6.2], "optB88-vdW": [4.6, 5.7], "HSE06-D3(BJ)": [1.3, 3.4, 4.9, 6.0], "ωB97M-V": [-1.1, 1.5, 3.3, 4.6]}}, "log10_reverse_rate_constant_per_second": {"r²SCAN+rVV10": [6.5, 7.6, 8.3, 8.8], "rev-vdW-DF2": [6.9, 8.0, 8.6, 9.1], "optB88-vdW": [6.3, 7.5, 8.2, 8.8], "HSE06-D3(BJ)": [6.4, 7.5, 8.2, 8.8], "ωB97M-V": [5.3, 6.6, 7.5, 8.2], "spread": [1.6, 1.4, 1.1]}, "desorption_of_its_by_product": {"log10_prefactor_per_second_at_250_C": 15.6, "arrhenius_activation_energy_eV_at_250_C": {"r²SCAN+rVV10": 0.73, "rev-vdW-DF2": 0.59, "optB88-vdW": 0.65, "HSE06-D3(BJ)": 0.66, "ωB97M-V": 0.71}, "log10_rate_constant_per_second": {"r²SCAN+rVV10": [6.8, 8.5, 9.6, 10.4], "rev-vdW-DF2": [8.5, 9.9, 10.8, 11.4], "optB88-vdW": [7.9, 9.4, 10.3, 11.0], "HSE06-D3(BJ)": [7.6, 9.2, 10.2, 10.9], "ωB97M-V": [7.0, 8.7, 9.8, 10.5], "spread": [1.7, 1.4, 1.2, 1.0]}}, "log10_chance_that_a_colliding_molecule_reacts_before_it_leaves": {"rev-vdW-DF2": [-4.5, -4.7, -4.8, -4.8], "optB88-vdW": [-2.4, -3.0, -3.3, -3.6], "HSE06-D3(BJ)": [-1.0, -1.8, -2.3, -2.7], "ωB97M-V": [-4.2, -4.5, -4.6, -4.6]}, "log10_rate_per_site_per_second_if_it_were_the_only_reaction": {"rev-vdW-DF2": [-0.1, -0.3, -0.5], "optB88-vdW": [0.8, 1.4, 1.0], "HSE06-D3(BJ)": [1.2, 2.5, 2.0, 1.6], "ωB97M-V": [-1.2, -0.1, -0.2, -0.3]}}, {"equation": "aniline → aniline*, which only swaps a proton with the face", "note": "By r²SCAN+rVV10 at 250 °C its product mostly falls back, so its rate rests on the assumed further step, and would be higher if that is quicker.", "vibrations": "calculated and estimated", "over_its_transition_state_from_the_bound_molecule": {"log10_prefactor_per_second_at_250_C": 12.9, "log10_rate_constant_per_second": {"r²SCAN+rVV10": [-0.8, 1.8, 3.6, 4.9], "rev-vdW-DF2": [-0.2, 2.3, 4.0, 5.2], "optB88-vdW": [-1.4, 1.3, 3.2, 4.5], "HSE06-D3(BJ)": [-2.4, 0.5, 2.5, 4.0], "ωB97M-V": [-2.6, 2.4]}}, "log10_rate_per_site_per_second_if_it_were_the_only_reaction": {"r²SCAN+rVV10": [-1.1, -2.6, -4.4, -5.7], "rev-vdW-DF2": [-2.2, -4.1, -5.7, -6.8], "optB88-vdW": [-1.7, -2.8, -4.5, -5.8], "HSE06-D3(BJ)": [-2.5, -2.4, -4.2, -5.5], "ωB97M-V": [-2.6, -2.5, -4.3, -5.6], "spread": [1.5, 1.7, 1.5, 1.3]}}]}, "notes_on_the_results": {"doubts": ["This is one patch of 1.5 nm² of one glass, whose sites differ from each other and from other patches'. It has a hollow about 5 Å deep. In r²SCAN+rVV10 its three water molecules gain 1.35, 1.05 and 0.44 eV in turn, so the last is too weakly bound to stay even in moist air, and the second would probably desorb in a hot, dry reactor."]}, "run_times": ["placing of the adsorbate's starts, by geometry alone: 3 s on 4 vCPUs (AMD EPYC).", "relaxations with a learned potential, and not DFT, 2 runs (131 atoms): 2 to 47 s each on one shared H100.", "anneals by molecular dynamics, and relaxations with a learned potential, and not DFT, 3 runs (128 to 131 atoms): 41 to 62 s each on one shared H100.", "search for poses with the learned potential PET-MAD-S 1.6.0 and D3 (131 atoms): 2,187 s on 16 vCPUs (AMD EPYC).", "r²SCAN+rVV10 relaxation, with the learned potential PET-MAD choosing the steps, 11 runs (117 to 131 atoms): 48 to 180 s each on 16 vCPUs (AMD EPYC).", "r²SCAN+rVV10 single point, with a search for lower electronic states, 12 runs (117 to 131 atoms): 91 to 251 s each on 16 vCPUs (AMD EPYC, Intel Xeon).", "r²SCAN+rVV10 relaxation of a molecule in the DFT code, with the learned potential PET-MAD choosing the steps, 2 runs (3 to 14 atoms): 18 to 25 s each on 8 vCPUs (AMD EPYC).", "r²SCAN+rVV10 single point of a molecule in the DFT code, with a search for lower electronic states, 2 runs (3 to 14 atoms): 18 to 39 s each on 8 vCPUs (AMD EPYC).", "search for the step's paths with the learned potential PET-MAD and D3(BJ), 2 runs (131 atoms): 5,324 to 5,438 s each on 16 vCPUs (AMD EPYC).", "first guesses at the step's saddles with the learned potential PET-MAD and D3(BJ), 2 runs (131 atoms): 300 to 397 s each on 16 vCPUs (AMD EPYC, Intel Xeon).", "searches for saddles and their ends with a learned potential, and not DFT, 6 runs (131 atoms): 29 to 305 s each on one shared H100.", "turning groups about their bonds, with no energies, 2 runs: 2 s each on 4 vCPUs (AMD EPYC).", "checks of the proposed structures with the learned potential PET-MAD and D3(BJ), 2 runs (131 atoms): 355 to 521 s each on 8 vCPUs (AMD EPYC).", "r²SCAN+rVV10 search for saddles and their ends in the DFT code, with the learned potential PET-MAD choosing the steps, 2 runs (131 atoms): 1,587 to 2,286 s each on 16 vCPUs (AMD EPYC).", "rev-vdW-DF2 single point of a molecule in the DFT code, with a search for lower electronic states, 2 runs (3 to 14 atoms): 15 to 20 s each on 8 vCPUs (AMD EPYC).", "optB88-vdW single point of a molecule in the DFT code, with a search for lower electronic states, 2 runs (3 to 14 atoms): 14 to 19 s each on 8 vCPUs (AMD EPYC).", "HSE06-D3(BJ) single point of a molecule in the DFT code, with a search for lower electronic states, 2 runs (3 to 14 atoms): 14 to 25 s each on 8 vCPUs (AMD EPYC).", "ωB97M-V single point of a molecule in the DFT code, with a search for lower electronic states, 2 runs (3 to 14 atoms): 40 to 59 s each on 8 vCPUs (AMD EPYC).", "rev-vdW-DF2 single point, with a search for lower electronic states, 2 runs (117 to 131 atoms): 51 to 93 s each on 16 vCPUs (AMD EPYC, Intel Xeon).", "optB88-vdW single point, with a search for lower electronic states, 2 runs (117 to 131 atoms): 52 to 64 s each on 16 vCPUs (AMD EPYC).", "HSE06-D3(BJ) single point, with a search for lower electronic states, 2 runs (117 to 131 atoms): 23 to 25 s each on one H200.", "ωB97M-V single point, with a search for lower electronic states, 2 runs (117 to 131 atoms): 44 to 54 s each on one H200.", "rev-vdW-DF2 single points on 3 structures in the DFT code, with a search for lower electronic states (131 atoms): 166 s on 16 vCPUs (AMD EPYC).", "optB88-vdW single points on 3 structures in the DFT code, with a search for lower electronic states (131 atoms): 210 s on 16 vCPUs (AMD EPYC).", "HSE06-D3(BJ) single points on 3 structures in the DFT code, with a search for lower electronic states (131 atoms): 64 s on one H200.", "ωB97M-V single points on 3 structures in the DFT code, with a search for lower electronic states (131 atoms): 163 s on one H200.", "rev-vdW-DF2 single points on 4 structures in the DFT code, with a search for lower electronic states (131 atoms): 224 s on 16 vCPUs (AMD EPYC).", "optB88-vdW single points on 4 structures in the DFT code, with a search for lower electronic states (131 atoms): 224 s on 16 vCPUs (AMD EPYC).", "HSE06-D3(BJ) single points on 4 structures in the DFT code, with a search for lower electronic states (131 atoms): 84 s on one H200.", "ωB97M-V single points on 4 structures in the DFT code, with a search for lower electronic states (131 atoms): 207 s on one H200.", "r²SCAN+rVV10 force constants by finite differences in the DFT code, 10 runs (117 to 131 atoms): 159 to 1,287 s each on 16 vCPUs (AMD EPYC).", "r²SCAN+rVV10 force constants by finite differences in the DFT code, 2 runs (3 to 14 atoms): 54 to 373 s each on 8 vCPUs (AMD EPYC)."]}